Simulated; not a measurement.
{"formula": "La2NiAgZn", "space_group": "P2_1/m", "property": "surface energy and work function", "of": {"face": "(1 0 -1)", "termination": "La, with Ag at 0.18 Å beneath it as cut"}, "method": {"name": "r²SCAN on a slab", "program": "dft", "known_error": "In our r²SCAN tests, work functions were 0.2 eV too low on average and up to 0.7 (37 faces of 16 crystals), and five elements' mean surface energies within 21% of measurement; compounds' are untested."}, "notes": ["The surface stress is rough: in our test on one face of a metal, it went from 0.8 to 1.9 N/m with the mesh and the thickness.", "The cut breaks 15.8 La–Ag (3.44 to 3.56 Å), 5.3 La–La (3.75 Å) and 5.3 La–Zn (3.41 Å) bonds per nm², for the two new faces together.", "The slab is bare and stoichiometric. A learned potential (PET-OMat) chose its cut and starting positions, from which r²SCAN relaxed it. A reconstruction may have been missed, and no other thickness was tried."], "values": {"surface_energy_J_per_m2": 0.74, "work_function_eV": 2.85, "tensile_surface_stress_averaged_over_directions_N_per_m": 0.0, "outer_atoms_move_out_from_slab_middle_A": {"La": 0.12}}, "structure": {"cell": {"a": 7.345, "b": 4.561, "c": 7.598, "beta": 112.29}, "sites": [["La", "2e", 0.134, 0.25, 0.3463], ["La", "2e", 0.2845, 0.25, 0.957], ["Ni", "2e", 0.9081, 0.25, 0.9294], ["Ag", "2e", 0.6513, 0.25, 0.3527], ["Zn", "2e", 0.5668, 0.25, 0.6887]], "relaxed_in": "r²SCAN", "starting_structure": "a calculated one from the Alexandria database", "slab": {"atoms": 30, "thickness_A": 18.6, "surface_cell": {"a": 4.56, "b": 8.33, "gamma": 90.0}}}, "ground_state": {"method": "r²SCAN", "program": "dft", "energy_above_hull_meV_per_atom": 4, "magnetic_order": "none"}, "run_times": {"this_property": ["The learned potential PET-OMat, first guess at the structure, which DFT may not use (10 atoms): 11 s on 4 vCPUs (Intel Xeon).", "The learned potential PET-OMat, screening and relaxations of candidate slabs, 3 runs (at most 112 atoms): from 31 s (1 face) to 3.9 min (14 faces) on 16 vCPUs, summing to 4.9 min.", "r²SCAN relaxation in a fixed cell, 3 runs (40 k-points, cell with vacuum): from 24 s (20 atoms, 5 steps) to 96 s (30 atoms, 6 steps) on 16 vCPUs, summing to 2.6 min.", "r²SCAN single point, 6 runs: from 19 s (10 atoms, 960 k-points) to 70 s (30 atoms, 84 k-points, cell with vacuum) on 16 vCPUs (AMD EPYC), summing to 3.6 min.", "Together these used 3.0 vCPU-hours.", "These runs were for 3 cuts of its faces together."]}}